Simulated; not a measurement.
{"material": "amorphous Si₀.₆Er₀.₄O₁.₈ on monolayer MoS₂", "family": "amorphous insulators on monolayer channels", "design": {"channel": "MoS2", "host": "Si", "guest": "Er", "share": 0.4, "nitrogen": 0}, "what": "one periodic stack of amorphous Si₀.₆Er₀.₄O₁.₈ and monolayer MoS₂, with two interfaces", "formula": "Er18Mo12H8O85S24Si27", "method": "A stack is periodic, with one perfect trigonal prismatic sheet of 12 formula units between the two faces of a film of the insulator. The film was melted and quenched alone by the learned potential PET-MAD, with every mass set to 25 u, and four hydrogens on each face, which extra anions balance (two H₂O in an oxide). Restraints kept it within 21 Å, the anions apart, and each hydrogen on an anion near its face. That potential, with D3's dispersion, laid the sheet on the film and set the stack's height. Then r²SCAN+rVV10 relaxed its atoms for up to about eight steps at Γ, and r²SCAN at one other k-point lined up the sheet and the film's middle by the potentials at their atoms. The insulator's edges are medians over 6 cells of the glass alone, which PET-MAD quenched and r²SCAN relaxed. They are from PBE0 with 1/ε∞ of exact exchange, in one snapshot of PET-MAD's zero-point and 300 K vibrations. The sheet is cut from the 2H crystal, as r²SCAN+rVV10 relaxes that. Its edges are the free sheet's in HSE06, each moved as spin–orbit coupling moves r²SCAN's. The code is our DFT code, but for the crystal, the spin–orbit shifts and the glass's ε∞, which are VASP's.", "check_against_measurements": {"summary": "This method failed its check, against 20 barriers for holes by photoemission on MoS₂ and WS₂ of one or more layers. A change of insulator was 1.31 eV off (root mean square), where 0.5 was allowed and predicting no change gives 1.28. The values were 1.0 eV off, and the worst, one each of TiO₂ and ZnO, 2.5 eV. Three changes of channel on silica were 0.95 eV off, against 0.57. Six conduction edges by internal photoemission were from 0.4 eV too low to 1.4 eV too high. These figures are from before hydrogen was tethered to the anions in the melt. The channel's gap, which the barrier for electrons subtracts, is unchecked, as are the density, the permittivity and the bonds.", "properties": {}}, "known_limit": "Where our DFT code holds a lanthanide's 4f shell in the core, it uses pslibrary's PAW files with an added f projector. That projector was set by agreement with VASP, so a repeat in VASP isn't wholly independent.", "caveats": ["The barriers rest on the dipoles of the film's faces, which the potential and the assumed amount of hydrogen set, and the standard errors leave that out. The potential feels no long-range field, and nothing keeps a film unpolarised. So a stack's barriers are for the film's middle, between faces whose own can differ by 2 eV. An insulator that is grown on a sheet may meet it quite differently, and its screening of the sheet's gap isn't included.", "A stack has a gap if r²SCAN gives it over 0.3 eV at its one k-point. The others are averaged in, and the mean is unsound if they are the majority.", "The learned potential treated Er as Y. DFT has Er with its 4f shell in the core, so the edges leave out any 4f levels.", "By our own rule, a cell is partly crystallised if its cations' strongest Bragg peak is over half a perfect crystal's. Glassy ones have 0.15 to 0.4 of it, and some lie between.", "The hybrid's gaps of these glasses can miss those of real films by about 2 eV either way. Silica's is 9.9 eV against a measured 8.9 (Afanas'ev and Stesmans, 2000).", "The quick quench leaves defects in some films, such as molecules of water, or silicon with under four anions."], "against_photoemission": "This very pair wasn't compared. In the check's SiO₂ on monolayer MoS₂, the insulator's conduction edge over the channel's valence edge is 1.41 eV above one group's measured value. In the check's SiO₂ on multilayer MoS₂, the insulator's conduction edge over the channel's valence edge is 0.97 eV above one group's measured value. This design may miss by another amount.", "this_stack": {"electron_barrier_ev": 2.274, "hole_barrier_ev": 3.115, "r2scan_gap_at_one_k_point_ev": 2.145}, "mean_of_all_stacks": {"electron_barrier_ev": 2.785, "hole_barrier_ev": 2.605, "percent_with_a_gap": 100.0}, "partly_crystallised": false, "strongest_bragg_peak_of_the_cations": 0.2, "closest_pair_across_without_hydrogen": {"atoms": "S–O", "angstrom": 3.15}, "hydrogens_on_no_anion": 0, "oxygens_with_two_or_more_hydrogens": 1, "silicons_with_under_four_anions": 0, "quench_ps": 14.4, "structure_from_learned_potential": {"lattice_angstrom": [[11.0, 0.0, 0.0], [-5.5, 9.526, 0.0], [0.0, 0.0, 27.403]], "sites_fractional": [["Mo", 0.1885, 0.6923, 0.056], ["S", 0.8565, 0.3607, 0.0007], ["S", 0.8543, 0.3589, 0.1134], ["Mo", 0.3542, 0.0247, 0.0555], ["S", 0.0217, 0.6922, 0.9993], ["S", 0.0226, 0.694, 0.1128], ["Mo", 0.1879, 0.1915, 0.0554], ["S", 0.855, 0.8592, 0.9991], ["S", 0.8548, 0.8582, 0.1126], ["Mo", 0.3552, 0.526, 0.0553], ["S", 0.0202, 0.1921, 0.9995], ["S", 0.0218, 0.1913, 0.1129], ["Mo", 0.5207, 0.8577, 0.0559], ["S", 0.1872, 0.5251, 0.9993], ["S", 0.1899, 0.5267, 0.1127], ["Mo", 0.5218, 0.3585, 0.0554], ["S", 0.1877, 0.0249, 0.9986], ["S", 0.1883, 0.0256, 0.1123], ["Mo", 0.6886, 0.6926, 0.0556], ["S", 0.3548, 0.3587, 0.9985], ["S", 0.3555, 0.36, 0.1114], ["Mo", 0.8547, 0.0243, 0.0562], ["S", 0.522, 0.6924, 0.9988], ["S", 0.5215, 0.6917, 0.1123], ["Mo", 0.6876, 0.1914, 0.0563], ["S", 0.3545, 0.8581, 0.999], ["S", 0.3548, 0.8592, 0.1125], ["Mo", 0.8555, 0.5267, 0.0565], ["S", 0.5217, 0.1912, 0.999], ["S", 0.5197, 0.1914, 0.1125], ["Mo", 0.0213, 0.8591, 0.0557], ["S", 0.6894, 0.5259, 0.999], ["S", 0.6877, 0.5263, 0.1124], ["Mo", 0.0221, 0.3589, 0.0567], ["S", 0.6882, 0.0243, 0.9999], ["S", 0.6873, 0.0242, 0.1128], ["O", 0.7981, 0.6544, 0.4264], ["Er", 0.1353, 0.6787, 0.6785], ["Si", 0.7221, 0.3414, 0.3299], ["O", 0.8461, 0.206, 0.6196], ["Si", 0.072, 0.9208, 0.4441], ["Er", 0.7012, 0.032, 0.5753], ["Er", 0.3445, 0.8513, 0.4462], ["Si", 0.3813, 0.0836, 0.8236], ["Er", 0.5681, 0.9692, 0.3476], ["Si", 0.2153, 0.7795, 0.7805], ["O", 0.0924, 0.0961, 0.643], ["O", 0.1578, 0.3651, 0.68], ["O", 0.1176, 0.1707, 0.5254], ["O", 0.9577, 0.2538, 0.4073], ["O", 0.9171, 0.194, 0.7159], ["O", 0.5785, 0.7662, 0.3164], ["O", 0.7661, 0.4798, 0.7246], ["O", 0.3034, 0.0917, 0.5693], ["Si", 0.4904, 0.6854, 0.5243], ["O", 0.5679, 0.7734, 0.5736], ["O", 0.4921, 0.0006, 0.5844], ["O", 0.3346, 0.9284, 0.8033], ["O", 0.0086, 0.4729, 0.7182], ["O", 0.3327, 0.3539, 0.6255], ["Er", 0.1967, 0.6208, 0.5527], ["O", 0.3125, 0.7853, 0.3158], ["O", 0.0729, 0.83, 0.6519], ["O", 0.8158, 0.766, 0.3284], ["O", 0.8743, 0.4349, 0.3529], ["O", 0.9814, 0.9056, 0.4944], ["O", 0.6656, 0.1798, 0.3203], ["O", 0.6764, 0.12, 0.4248], ["O", 0.0187, 0.9694, 0.7934], ["O", 0.752, 0.2353, 0.9084], ["Er", 0.341, 0.6129, 0.3478], ["Er", 0.2358, 0.1885, 0.2899], ["Si", 0.7036, 0.763, 0.2859], ["O", 0.069, 0.1629, 0.8641], ["O", 0.2559, 0.5425, 0.8614], ["O", 0.3844, 0.7344, 0.5022], ["O", 0.9717, 0.5023, 0.5584], ["O", 0.5197, 0.1475, 0.856], ["Si", 0.4125, 0.2923, 0.7365], ["O", 0.8126, 0.8491, 0.7139], ["Er", 0.6076, 0.239, 0.4662], ["Si", 0.6841, 0.3545, 0.6847], ["O", 0.8766, 0.9773, 0.5628], ["O", 0.4336, 0.0381, 0.4955], ["O", 0.2619, 0.6422, 0.6267], ["O", 0.6037, 0.6901, 0.4849], ["Si", 0.2047, 0.2531, 0.6608], ["O", 0.9785, 0.8805, 0.8732], ["O", 0.1195, 0.6573, 0.8191], ["Er", 0.6778, 0.6164, 0.7279], ["O", 0.4892, 0.7537, 0.8217], ["Si", 0.4907, 0.3931, 0.3596], ["O", 0.9768, 0.9173, 0.3984], ["O", 0.2541, 0.2054, 0.7125], ["Si", 0.6841, 0.1837, 0.8546], ["O", 0.0279, 0.0166, 0.3065], ["Si", 0.9821, 0.8846, 0.3403], ["O", 0.7, 0.9853, 0.6667], ["O", 0.2138, 0.3907, 0.3164], ["O", 0.7147, 0.4258, 0.2813], ["Er", 0.0633, 0.9208, 0.5853], ["O", 0.1334, 0.3781, 0.7758], ["O", 0.3407, 0.2587, 0.3768], ["O", 0.2515, 0.0734, 0.8552], ["Er", 0.443, 0.6045, 0.6298], ["O", 0.5313, 0.3747, 0.2077], ["O", 0.7653, 0.9798, 0.3828], ["O", 0.6064, 0.4655, 0.5568], ["O", 0.0412, 0.4048, 0.488], ["O", 0.4703, 0.7837, 0.402], ["Er", 0.3431, 0.5732, 0.7804], ["O", 0.7386, 0.4235, 0.6312], ["Er", 0.9083, 0.5093, 0.7877], ["O", 0.6718, 0.0308, 0.8469], ["Si", 0.3675, 0.992, 0.5524], ["O", 0.4289, 0.3048, 0.4696], ["Si", 0.6776, 0.8759, 0.7105], ["O", 0.2838, 0.7145, 0.7422], ["Si", 0.7985, 0.1604, 0.6739], ["O", 0.5418, 0.7174, 0.7049], ["O", 0.1146, 0.7998, 0.4443], ["O", 0.6472, 0.6182, 0.2557], ["O", 0.2025, 0.0784, 0.444], ["O", 0.2135, 0.3365, 0.4401], ["O", 0.3725, 0.5308, 0.548], ["O", 0.5197, 0.3069, 0.6936], ["O", 0.6395, 0.5888, 0.6467], ["O", 0.468, 0.3817, 0.3], ["O", 0.2937, 0.0261, 0.2941], ["O", 0.1116, 0.8027, 0.7437], ["O", 0.828, 0.4577, 0.4748], ["O", 0.7007, 0.2204, 0.6948], ["Er", 0.3449, 0.3053, 0.5476], ["Si", 0.2647, 0.9004, 0.3296], ["Er", 0.9503, 0.5943, 0.4043], ["O", 0.7852, 0.8976, 0.2507], ["Si", 0.9626, 0.046, 0.5138], ["Si", 0.0525, 0.3516, 0.7251], ["Si", 0.7119, 0.5416, 0.6042], ["O", 0.455, 0.4509, 0.7541], ["O", 0.6628, 0.9488, 0.759], ["O", 0.6146, 0.3577, 0.3732], ["Er", 0.6676, 0.7483, 0.4026], ["O", 0.8598, 0.0601, 0.4739], ["Si", 0.2924, 0.245, 0.4341], ["O", 0.837, 0.6765, 0.7971], ["Si", 0.6363, 0.8938, 0.8155], ["Er", 0.7638, 0.6287, 0.5038], ["O", 0.2579, 0.2349, 0.2147], ["Si", 0.5954, 0.452, 0.2582], ["Si", 0.0942, 0.3832, 0.4337], ["O", 0.7762, 0.3091, 0.8176], ["O", 0.7636, 0.2358, 0.522], ["O", 0.4091, 0.1911, 0.779], ["O", 0.2199, 0.8364, 0.55], ["Si", 0.0912, 0.0343, 0.8491], ["O", 0.1547, 0.5339, 0.406], ["Si", 0.8842, 0.8254, 0.8224], ["O", 0.0855, 0.8129, 0.341], ["O", 0.5007, 0.5359, 0.3777], ["O", 0.365, 0.9682, 0.379], ["Si", 0.8972, 0.3931, 0.5151], ["Er", 0.0515, 0.9528, 0.7101], ["O", 0.8473, 0.6788, 0.5795], ["O", 0.7517, 0.846, 0.8277], ["Si", 0.8176, 0.1061, 0.4217], ["H", 0.2129, 0.2724, 0.1947], ["H", 0.1156, 0.3623, 0.3191], ["H", 0.8796, 0.9631, 0.2625], ["H", 0.4257, 0.3205, 0.2057], ["H", 0.7386, 0.1606, 0.9301], ["H", 0.334, 0.6192, 0.8782], ["H", 0.192, 0.5798, 0.8541], ["H", 0.0857, 0.2342, 0.8399]]}, "structure_after_r2scan": {"lattice_angstrom": [[11.0, 0.0, 0.0], [-5.5, 9.526, 0.0], [0.0, 0.0, 27.403]], "sites_fractional": [["Mo", 0.2428, 0.7411, 0.0555], ["S", 0.9099, 0.4082, 0.999], ["S", 0.9095, 0.4078, 0.1129], ["Mo", 0.4097, 0.0743, 0.0554], ["S", 0.0759, 0.7406, 0.9985], ["S", 0.0765, 0.7414, 0.1126], ["Mo", 0.2429, 0.2407, 0.0554], ["S", 0.9095, 0.9076, 0.9986], ["S", 0.9101, 0.9073, 0.1128], ["Mo", 0.4095, 0.5744, 0.0554], ["S", 0.076, 0.2409, 0.9987], ["S", 0.0767, 0.241, 0.1127], ["Mo", 0.5757, 0.9069, 0.0559], ["S", 0.2424, 0.5741, 0.9985], ["S", 0.2432, 0.5746, 0.1126], ["Mo", 0.5762, 0.4075, 0.0558], ["S", 0.2428, 0.0741, 0.9983], ["S", 0.2431, 0.0738, 0.1123], ["Mo", 0.743, 0.741, 0.0558], ["S", 0.4097, 0.4076, 0.9985], ["S", 0.409, 0.4078, 0.1121], ["Mo", 0.9101, 0.0739, 0.0559], ["S", 0.5764, 0.741, 0.9987], ["S", 0.576, 0.7404, 0.1128], ["Mo", 0.7428, 0.2412, 0.0558], ["S", 0.4098, 0.9076, 0.9985], ["S", 0.4092, 0.9076, 0.1126], ["Mo", 0.9096, 0.5744, 0.0558], ["S", 0.5761, 0.2413, 0.9988], ["S", 0.5759, 0.2405, 0.1126], ["Mo", 0.0762, 0.9075, 0.0554], ["S", 0.743, 0.5743, 0.9988], ["S", 0.7425, 0.574, 0.1129], ["Mo", 0.0762, 0.4077, 0.0558], ["S", 0.743, 0.0734, 0.9995], ["S", 0.7428, 0.074, 0.1128], ["O", 0.7836, 0.6452, 0.428], ["Er", 0.1205, 0.6703, 0.6754], ["Si", 0.7083, 0.3268, 0.3352], ["O", 0.8302, 0.1932, 0.6174], ["Si", 0.0591, 0.9077, 0.4468], ["Er", 0.6887, 0.0189, 0.5747], ["Er", 0.3304, 0.8394, 0.4474], ["Si", 0.3641, 0.0714, 0.822], ["Er", 0.5531, 0.9545, 0.3512], ["Si", 0.1972, 0.768, 0.7765], ["O", 0.0803, 0.0814, 0.6415], ["O", 0.1396, 0.3523, 0.6741], ["O", 0.1022, 0.1583, 0.5276], ["O", 0.9425, 0.2365, 0.4094], ["O", 0.9037, 0.1878, 0.7136], ["O", 0.5659, 0.7542, 0.3206], ["O", 0.7462, 0.4653, 0.7216], ["O", 0.291, 0.0819, 0.5684], ["Si", 0.4734, 0.6724, 0.5248], ["O", 0.5507, 0.7593, 0.5745], ["O", 0.4839, 0.9942, 0.5842], ["O", 0.3153, 0.9205, 0.7971], ["O", 0.9914, 0.4653, 0.7119], ["O", 0.3207, 0.3406, 0.6245], ["Er", 0.1842, 0.6117, 0.5538], ["O", 0.3001, 0.7727, 0.3193], ["O", 0.0559, 0.8185, 0.6499], ["O", 0.8044, 0.758, 0.3316], ["O", 0.8584, 0.421, 0.3598], ["O", 0.9684, 0.8929, 0.497], ["O", 0.6524, 0.1652, 0.3256], ["O", 0.6597, 0.1052, 0.4275], ["O", 0.0039, 0.9513, 0.7919], ["O", 0.7446, 0.2368, 0.9033], ["Er", 0.3277, 0.6018, 0.3506], ["Er", 0.226, 0.1779, 0.292], ["Si", 0.6901, 0.7506, 0.2893], ["O", 0.0369, 0.123, 0.8697], ["O", 0.2502, 0.5255, 0.8548], ["O", 0.3679, 0.7224, 0.503], ["O", 0.9619, 0.4904, 0.5601], ["O", 0.5056, 0.1303, 0.8525], ["Si", 0.3928, 0.2823, 0.7363], ["O", 0.7966, 0.8333, 0.7112], ["Er", 0.5937, 0.2257, 0.4677], ["Si", 0.662, 0.3365, 0.6831], ["O", 0.8617, 0.9626, 0.565], ["O", 0.4205, 0.0244, 0.4953], ["O", 0.2502, 0.632, 0.6264], ["O", 0.5875, 0.6779, 0.4854], ["Si", 0.1895, 0.2401, 0.659], ["O", 0.9559, 0.8498, 0.8701], ["O", 0.1035, 0.6421, 0.8139], ["Er", 0.6609, 0.6023, 0.7256], ["O", 0.4733, 0.7483, 0.818], ["Si", 0.4757, 0.3788, 0.3622], ["O", 0.9655, 0.9076, 0.4012], ["O", 0.2349, 0.1955, 0.712], ["Si", 0.6731, 0.1752, 0.8506], ["O", 0.0191, 0.0096, 0.3096], ["Si", 0.9713, 0.8761, 0.343], ["O", 0.6876, 0.9727, 0.6639], ["O", 0.212, 0.3836, 0.3182], ["O", 0.7046, 0.4134, 0.2867], ["Er", 0.0561, 0.9146, 0.5845], ["O", 0.1281, 0.3859, 0.769], ["O", 0.3248, 0.2444, 0.3788], ["O", 0.2329, 0.0514, 0.8555], ["Er", 0.4257, 0.5895, 0.6288], ["O", 0.528, 0.3627, 0.2108], ["O", 0.7473, 0.9632, 0.3858], ["O", 0.5836, 0.4517, 0.5556], ["O", 0.0251, 0.3958, 0.4876], ["O", 0.4555, 0.7707, 0.4047], ["Er", 0.3345, 0.5732, 0.7742], ["O", 0.7112, 0.401, 0.6288], ["Er", 0.8933, 0.4969, 0.7823], ["O", 0.6663, 0.0239, 0.8435], ["Si", 0.3568, 0.9821, 0.5526], ["O", 0.415, 0.2912, 0.4713], ["Si", 0.6628, 0.8625, 0.7077], ["O", 0.2685, 0.7077, 0.7371], ["Si", 0.783, 0.1484, 0.6718], ["O", 0.5251, 0.7043, 0.7031], ["O", 0.1013, 0.7859, 0.4466], ["O", 0.6346, 0.604, 0.2605], ["O", 0.1908, 0.0646, 0.447], ["O", 0.1981, 0.3218, 0.4425], ["O", 0.3553, 0.5176, 0.5483], ["O", 0.4976, 0.2857, 0.6941], ["O", 0.6196, 0.5719, 0.6461], ["O", 0.4561, 0.3638, 0.3027], ["O", 0.2815, 0.0154, 0.2971], ["O", 0.0892, 0.7865, 0.7403], ["O", 0.8127, 0.451, 0.4775], ["O", 0.6811, 0.2035, 0.6926], ["Er", 0.3298, 0.2942, 0.5474], ["Si", 0.2525, 0.889, 0.3323], ["Er", 0.9319, 0.5833, 0.4091], ["O", 0.7689, 0.8833, 0.2531], ["Si", 0.9472, 0.0326, 0.5161], ["Si", 0.0397, 0.3473, 0.7199], ["Si", 0.6901, 0.5241, 0.6031], ["O", 0.4403, 0.4451, 0.7502], ["O", 0.6506, 0.9389, 0.7557], ["O", 0.5977, 0.342, 0.3777], ["Er", 0.6498, 0.7341, 0.404], ["O", 0.841, 0.0446, 0.477], ["Si", 0.2776, 0.2308, 0.4361], ["O", 0.818, 0.6576, 0.7922], ["Si", 0.6239, 0.8847, 0.8123], ["Er", 0.7426, 0.6146, 0.5045], ["O", 0.2535, 0.2283, 0.2186], ["Si", 0.5862, 0.4385, 0.2619], ["Si", 0.0796, 0.3697, 0.4342], ["O", 0.7597, 0.2991, 0.8121], ["O", 0.748, 0.2263, 0.5222], ["O", 0.3874, 0.1892, 0.7818], ["O", 0.2088, 0.8262, 0.5518], ["Si", 0.0712, 0.0069, 0.8494], ["O", 0.1441, 0.5195, 0.4058], ["Si", 0.8651, 0.8049, 0.8188], ["O", 0.0735, 0.8029, 0.344], ["O", 0.4868, 0.5229, 0.3795], ["O", 0.3545, 0.9568, 0.3814], ["Si", 0.8832, 0.3838, 0.5165], ["Er", 0.0318, 0.937, 0.7079], ["O", 0.8265, 0.6593, 0.5785], ["O", 0.7335, 0.8276, 0.8226], ["Si", 0.8008, 0.0909, 0.4243], ["H", 0.2028, 0.2342, 0.191], ["H", 0.115, 0.3594, 0.3137], ["H", 0.863, 0.9516, 0.264], ["H", 0.4229, 0.3101, 0.2081], ["H", 0.7366, 0.1688, 0.9272], ["H", 0.3243, 0.6034, 0.8725], ["H", 0.1789, 0.5535, 0.8493], ["H", 0.0997, 0.2225, 0.866]]}, "definitions": "The barrier for holes is the channel's valence edge less the insulator's, and that for electrons is the insulator's conduction edge less the channel's. By our own rule, the glass's valence edge passes over one filled level for every 20 anions, which in oxides usually puts it 0.2 to 0.7 eV under the highest, and with nitrogen can put it further. Its conduction edge passes over up to as many empty levels that are spread over fewer than ten atoms.", "run_times": ["r²SCAN and HSE06 on the channel in our DFT code, 2 runs (3 to 12 atoms): 8 to 30 s each on 16 vCPUs (AMD EPYC, Intel Xeon).", "melt, quench and vibrations of the glass with PET-MAD, 6 runs (112 atoms): 2,034 to 2,403 s each on 4 vCPUs (AMD EPYC).", "r²SCAN relaxation of the glass in our DFT code, 6 runs (112 atoms): 150 to 847 s each on 16 vCPUs (AMD EPYC, Intel Xeon).", "levels of the glass in our DFT code, once with HSE06 and twice with dielectric-dependent PBE0, 6 runs (112 atoms): 226 to 433 s each on 16 vCPUs (AMD EPYC).", "melt and quench of the film with PET-MAD, 16 runs (138 atoms): 1,962 to 2,757 s each on 4 vCPUs (AMD EPYC).", "relaxation of the sheet on the film with PET-MAD and D3, 16 runs (174 atoms): 314 to 803 s each on 4 vCPUs (AMD EPYC, Intel Xeon).", "r²SCAN+rVV10 relaxation of the stack in our DFT code, 16 runs (174 atoms): 73 to 427 s each on 16 vCPUs (AMD EPYC, Intel Xeon)."]}